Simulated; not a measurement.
{"formula": "Rb2LiUS4", "space_group": "P2/m", "property": "Bader charges", "method": {"name": "r²SCAN+rVV10, with Bader's analysis of the density", "program": "our DFT code", "known_error": "In our tests on over 100 crystals, our DFT code's and VASP's mean charges of an element differed by 0.01 e in the median, and by about 0.3 e at most, in perchlorates, where our DFT code's match a calculation with all the electrons."}, "notes": ["A Bader charge is not an oxidation state: in a salt it's usually smaller, and in an alloy it also counts how the atoms share the space.", "Our own script averages the atoms' charges, and gives any maximum of the density on a bond between two like atoms of a non-metal or metalloid to those atoms.", "The values leave out spin–orbit coupling.", "The remaining notes are on the crystal's structure and ground state.", "A partly filled 5f shell has several states in r²SCAN, and a calculation can end in one that is up to 0.1 eV per atom above the lowest, with another gap and another ranking of the magnetic orders.", "The ground state's moments on uranium are the spins alone, without the orbital moments that spin–orbit coupling brings. The real moments on uranium, and their order, may be quite different, or they may vanish.", "r²SCAN puts the filled 5f levels of uranium too high and the empty ones too low, so the real gap may be much wider than r²SCAN's.", "With spin–orbit coupling a gap in r²SCAN+rVV10 is usually too narrow, so it needn't be nearer the real one than the gap without.", "r²SCAN+rVV10 can choose the wrong magnetic order, or give one to a crystal that really has none."], "structure": {"cell": {"a": 6.699, "b": 4.113, "c": 7.864, "beta": 107.01}, "sites": [["Rb", "1a", 0, 0, 0], ["Rb", "1e", 0.5, 0.5, 0], ["Li", "1f", 0, 0.5, 0.5], ["U", "1g", 0.5, 0, 0.5], ["S", "2m", 0.2535, 0, 0.6891], ["S", "2n", 0.2766, 0.5, 0.3134]], "relaxed_in": "r²SCAN+rVV10", "starting_structure": "a calculated one from the Alexandria database"}, "values": {"mean_charges_e": {"Rb": 0.8, "Li": 0.91, "U": 2.18, "S": -1.17}, "mean_basin_volumes_Å3": {"Rb": 26.9, "Li": 4.1, "U": 18.7, "S": 32.6}}, "ground_state": {"method": "r²SCAN+rVV10", "program": "our DFT code", "energy_above_hull_meV_per_atom": 31, "magnetic_order": "antiferromagnetic"}, "run_times": {"this_property": ["Our DFT code, r²SCAN+rVV10 single point with Bader charges (16 atoms, 105 k-points, spin-polarised): 49 s on 16 vCPUs (Intel Xeon)."]}}